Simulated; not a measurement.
{"formula": "SrCaPd2", "space_group": "Amm2", "property": "optical response and colour of a metal", "method": {"name": "r²SCAN", "program": "dft", "known_error": "In our tests on 21 metals, its reflectance near 633 nm missed the measured one by 4 percentage points in the median, but by 19 to 28 in copper, TiN and AuAl₂, and in an earlier test by 38 in VN."}, "notes": ["The spectrum is that of independent particles, without local fields or spin–orbit coupling. The free electrons' damping isn't calculated, but taken as 0.1 eV. The transitions between bands are smeared by 0.1 eV, and their lifetimes, which would smooth peaks and dips, are left out.", "A reflectance is a flat surface's at normal incidence, and the colour is that of its mirror reflection in daylight. They and ε are means over polarisations. The film is free-standing and has that mean ε, and the sunlight is AM1.5G. The sphere is far smaller than the wavelength, and a value for a range is a mean over photon energy.", "The lowest plasmon is taken as the first energy at which ε₁ rises through zero with an ε₂ under 2, or under 5 if that zero is sharp. The strongest peak of energy loss can lie far higher."], "values": {"unscreened_plasma_energy_of_free_electrons_eV": 2.51, "least_unscreened_plasma_energy_over_polarisations_eV": 2.17, "polarisation_of_plasmon_and_onset": "along a", "lowest_plasmon_eV": 6.38, "interband_onset_eV": null, "reflectance_percent": {"450 nm": 44, "550 nm": 47, "633 nm": 50, "650 nm": 52}, "permittivity_at_633_nm": {"ε1": -2.4, "ε2": 12}, "interband_ε2": {"0.5 eV": 34, "0.75 eV": 32, "1 eV": 35, "1.25 eV": 26, "1.5 eV": 19, "2 eV": 12, "3 eV": 7.6, "5 eV": 4.2}, "plasmonic_quality_−ε1/ε2_at_633_nm": 0.2, "colour_CIELAB": {"L*": 75, "a*": 2, "b*": 5, "C*": 5}, "sunlight_absorbed_by_an_opaque_piece_percent": 47, "daylight_through_a_10_nm_film_percent": 39, "width_of_hyperbolic_range_eV": 0.0, "absorption_of_a_small_sphere_in_water_um2_per_um3": {"400 to 700 nm": 26, "700 to 1350 nm": 6.2}, "mean_interband_ε2_from_800_to_2500_nm": 29}, "structure": {"cell": {"a": 4.449, "b": 4.091, "c": 11.081}, "sites": [["Sr", "2a", 0, 0, 0], ["Ca", "2b", 0.5, 0, 0.2781], ["Pd", "2a", 0, 0, 0.7193], ["Pd", "2b", 0.5, 0, 0.5728]], "relaxed_in": "r²SCAN", "starting_structure": "a calculated one from the Alexandria database"}, "ground_state": {"method": "r²SCAN", "program": "dft", "energy_above_hull_meV_per_atom": 16, "magnetic_order": "none"}, "notes_on_the_results": {"notes": ["The free electrons' plasma energy is 2.51 eV (2.9 along a, 2.2 along b and 2.4 along c). The plasmon is given for light polarised along a, where the crystal conducts best. That polarisation's ε₁ first rises through zero at 0.61 eV, but with an ε₂ of 52 that is too damped to count as a plasmon. The lowest zero that is sharp, or has little loss, is the plasmon at 6.38 eV. By axis, the lowest plasmons are: 6.38 eV (a zero at 0.61 eV is too damped) along a, none under 8 eV (a zero at 0.35 eV is too damped) along b and none under 8 eV (a zero at 0.47 eV is too damped) along c.", "For light polarised along a, the ε₂ of the transitions between bands is already over 1 at 0.3 eV, the lowest energy that is looked at, so no onset is given. A clear window, in which it stays under 1 just above the plasmon, is looked for only where the plasmon lies under 5 eV.", "At 633 nm, depending on the polarisation, it reflects 55% along a, 50% along b and 46% along c, a contrast of 9 points.", "The absorption of a small sphere of it in water has no strong, clear peak between 0.5 and 5 eV, but rises to 103 μm² per μm³ by 5 eV. The sphere's plasmon needs ε₁ near −3.5 and a small ε₂.", "From 2.29 eV to 3.46 eV, ε₁ is negative for one polarisation and positive for another, and that is the widest of several such stretches. But to count as hyperbolic it has to be larger in size than ε₂ in both, and no such range is 0.05 eV wide. Within that stretch it comes nearest at 3.04 eV, where ε is −1.6 + 6.9i along a, −1.0 + 7.4i along b and 1.2 + 8.7i along c."]}, "run_times": {"this_property": ["r²SCAN single point with independent-particle optics (4 atoms, 576 k-points, 78 bands, k·p interpolation between the k-points): 78 s on 4 vCPUs (AMD EPYC)."]}}